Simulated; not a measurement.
{"formula": "Gd3ONTe2", "space_group": "Pnma", "property": "altermagnetism and spin splitting", "method": {"name": "r²SCAN", "program": "dft", "known_error": "Its classing of a given order agreed with a second analysis for all 137 antiferromagnets in our tests, so it is as sure as the calculated order and structure."}, "notes": ["The values leave out spin–orbit coupling.", "The remaining notes are on the crystal's structure and ground state.", "The gap in r²SCAN is typically 20 to 30% too narrow, by our tests.", "r²SCAN can choose the wrong magnetic order, or give one to a crystal that really has none."], "values": {"is_altermagnet": false, "largest_spin_moment_within_a_sphere_μB": 6.86, "best_other_order_less_best_altermagnet_meV_per_magnetic_atom": -0.8}, "structure": {"cell": {"a": 13.458, "b": 4.096, "c": 12.21}, "sites": [["Gd", "4c", 0.0223, 0.25, 0.1208], ["Gd", "4c", 0.189, 0.25, 0.8526], ["Gd", "4c", 0.3949, 0.25, 0.1154], ["O", "4c", 0.0404, 0.25, 0.9333], ["N", "4c", 0.3697, 0.25, 0.2894], ["Te", "4c", 0.2722, 0.25, 0.5726], ["Te", "4c", 0.4337, 0.25, 0.848]], "relaxed_in": "r²SCAN", "starting_structure": "a calculated one from the Materials Project"}, "ground_state": {"method": "r²SCAN", "program": "dft", "energy_above_hull_meV_per_atom": 0, "magnetic_order": "antiferromagnetic"}, "notes_on_the_results": {"notes": ["In the calculated order, spins are opposed in all of the Gd1–Gd2 pairs at 3.52 Å and in all of the Gd1–Gd1 pairs at 3.64 Å. An element's sites are numbered as they come in the structure. The real crystal's pattern can be another.", "It isn't an altermagnet, since an inversion takes one spin's atoms to the other's, which makes the two spins' bands the same at every k-point. Of the orders that were searched, the best altermagnet lies 0.8 meV per Gd higher. That compares the best order of each sort on the structure and k-points of the search's rougher runs, and so leaves out what each gains by relaxing."]}}